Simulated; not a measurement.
{"formula": "AgNpTiO6", "space_group": "P-31c", "property": "refractive index and optical absorption", "method": {"name": "r²SCAN with spin–orbit coupling, by independent particles, with the shift that would give HSE06's gap without the coupling, and without excitons, local fields or phonons", "program": "dft", "known_error": "In our tests it missed 15 measured gaps of compounds of Tl, Pb or Bi by 0.4 eV on average, mostly too low, and eight refractive indices were 4% too high."}, "notes": ["Each transition is smeared by 0.1 eV, which limits how well an onset is placed.", "The remaining notes are on the crystal's structure and ground state.", "Where empty 5f levels set the gap, that in r²SCAN can be far narrower than a hybrid functional's, and we haven't tested it against measurement.", "With spin–orbit coupling a gap in r²SCAN is usually too narrow, so it needn't be nearer the real one than the gap without."], "caution": "Some of these results are doubtful; see the notes after them.", "values": {"refractive_index_at_long_wavelengths": 2.64, "electronic_permittivity": 6.97, "refractive_index_at_589_nm": 2.69, "refractive_index_at_589_nm_by_polarisation": {"across c": 2.61, "along c": 2.89}, "birefringence_at_long_wavelengths": 0.306, "birefringence_at_589_nm": 0.28, "abbe_number": null, "onset_of_direct_absorption_at_1_per_μm_eV": 1.79, "onset_above_band_gap_eV": 0.06, "onset_of_direct_absorption_at_10_per_μm_eV": 1.86, "direct_absorption_at_589_nm_per_μm": 27, "efficiency_of_an_ideal_solar_cell_0.5_μm_thick_by_direct_absorption_percent": 25.3}, "structure": {"cell": {"a": 5.372, "c": 9.618}, "sites": [["Ag", "2b", 0, 0, 0], ["Np", "2c", "1/3", "2/3", 0.25], ["Ti", "2d", "2/3", "1/3", 0.25], ["O", "12i", 0.0073, 0.3761, 0.6415]], "relaxed_in": "r²SCAN", "starting_structure": "a calculated one from the Alexandria database"}, "ground_state": {"method": "r²SCAN", "program": "dft", "energy_above_hull_meV_per_atom": 74, "magnetic_order": "none"}, "notes_on_the_results": {"notes": ["Every transition is moved up by 1.36 eV, which without the coupling would make the least direct gap 1.95 eV, as in HSE06. The coupling narrows r²SCAN's least direct gap by 0.16 eV, to 0.43 eV, which the shift makes 1.79 eV. It narrows r²SCAN's band gap by 0.15 eV, and the same change turns the 1.88 eV in HSE06 into 1.73 eV.", "The absorption at 589 nm is rough: near that height above the edge, a sum on this k-mesh without the coupling is up to 30% off the converged absorption. The absorption that is given below without the coupling is the converged one.", "All polarisations reach 1 per μm together, at 1.79 eV.", "Up to 9 eV, the mean ε₂, smoothed by 0.1 eV, has peaks of 6.6 at 2.0 eV, 6.4 at 3.1 eV, 6.6 at 5.1 eV and 5.0 at 6.5 eV.", "Light of 589 nm lies above the direct gap, so the index there is the real part of a complex one, which we haven't tested and which can change fast with the wavelength. The mean index doesn't rise from 656 nm to 486, where it is 3.57 and 2.47, so it has no Abbe number.", "Sunlight (AM1.5G) offers 21.5 mA/cm² above the band gap of 1.73 eV, of which a film 500 nm thick on a mirror, with no reflection at its front, absorbs 19.2 by direct transitions. With only the radiative loss of a perfect absorber with that gap, a film's efficiency would be 25.3%. That is as uncertain as the absorption near the edge.", "Without the coupling, by the same functional and shift, absorption would reach 1 per μm at 1.95 eV, which is 0.07 eV above its band gap of 1.88 eV; the spread between polarisations would be 0.09 eV; at 589 nm the absorption would be 14 per μm and the index 3.11; a film's efficiency would be 22.8%.", "With an empty 5f shell, the real absorption can begin far under HSE06's gap. UO₃'s begins about 1 eV under it (Wei et al., Chem. Sci. 16, 6744, 2025), and uranyl salts absorb from 2.5 eV (Skrodzki et al., Sci. Rep. 8, 11629, 2018), though our HSE06 gives UO₂F₂ a gap of 5.0 eV. The shift exceeds the unshifted direct gap with the coupling, so the strength of the absorption near the edge is uncertain. r²SCAN misplaces the f levels of Np, so the transitions from or to them are unreliable.", "HSE06's own gap with the coupling is 1.57 eV, where this spectrum takes 1.73."]}, "run_times": {"this_property": ["r²SCAN single point (18 atoms, 48 k-points): 15 s on 4 vCPUs (Intel Xeon).", "HSE06 single point with band energies (18 atoms, 75 k-points, bands at 3 k-points): 2.2 min on 16 vCPUs (Intel Xeon).", "r²SCAN+SOC single point with band energies (18 atoms, 75 k-points, with a search for the band edges over many further k-points): 2.9 min on 16 vCPUs (Intel Xeon).", "r²SCAN+SOC ground state and band symmetries (18 atoms, 144 k-points): 81 s on 16 vCPUs (Intel Xeon).", "r²SCAN+SOC single point with independent-particle optics (18 atoms, 196 k-points, 5,292-point k-mesh for the optics, 174 empty bands): 44 min on 32 vCPUs (AMD EPYC).", "r²SCAN single point with independent-particle optics (18 atoms, 196 k-points, 5,292-point k-mesh for the optics, 87 empty bands): 4.5 min on 16 vCPUs (Intel Xeon).", "r²SCAN single point with independent-particle optics (18 atoms, 196 k-points, 87 empty bands, k·p interpolation between the k-points): 7.5 min on 4 vCPUs (AMD EPYC).", "Together these used 27 vCPU-hours."]}}